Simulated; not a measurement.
{"formula": "SrAl(PO4)2", "space_group": "P-3m1", "property": "electric field gradients and quadrupole couplings", "method": {"name": "r²SCAN", "program": "dft", "known_error": "In our tests on 74 crystals, none a known magnet or with a U, 83 quadrupole couplings lay typically 10% from the measured ones, but small ones can be far off, and in four salts with nearly degenerate d orbitals Fe's Mössbauer splittings were mostly 1.6 to 3 times too large."}, "notes": ["The gradients are for atoms at rest. Vzz is the tensor's principal value of largest size. A coupling is the size of eQVzz/h, for the isotope's tabulated quadrupole moment Q (Stone, IAEA, INDC(NDS)-0833, 2021). A site's number counts its element's sites in the structure's order.", "The gradients are those of the magnetic state, whose order, uneven filling of the orbitals or slight distortion can give a site a gradient or an asymmetry that the structure's symmetry forbids. Where it makes a site's atoms differ, the largest is given. An NQR line leaves out the hyperfine field of that order, which would split it.", "The remaining notes are on the crystal's structure and ground state.", "r²SCAN can give a metal moments that are too large, or that the real one lacks, and can choose the wrong order."], "caution": "Some of these results are doubtful; see the notes after them.", "values": {"sites": {"Sr": {"Vzz_1e21_V_per_m2": -5.11, "asymmetry": 0.0, "isotope": "87Sr", "quadrupole_coupling_size_MHz": 37.7, "highest_NQR_line_MHz": 6.28}, "Al": {"Vzz_1e21_V_per_m2": 0.08, "asymmetry": 0.0, "Vzz_axis": "along c", "isotope": "27Al", "quadrupole_coupling_size_MHz": 0.273, "highest_NQR_line_MHz": 0.082}, "P": {"Vzz_1e21_V_per_m2": -1.45, "asymmetry": 0.0}, "O1": {"Vzz_1e21_V_per_m2": 5.0, "asymmetry": 0.0, "isotope": "17O", "quadrupole_coupling_size_MHz": 3.1, "highest_NQR_line_MHz": 0.929}, "O2": {"Vzz_1e21_V_per_m2": 8.64, "asymmetry": 0.2, "isotope": "17O", "quadrupole_coupling_size_MHz": 5.35, "highest_NQR_line_MHz": 1.59}}}, "structure": {"cell": {"a": 5.052, "c": 6.795}, "sites": [["Sr", "1a", 0, 0, 0], ["Al", "1b", 0, 0, 0.5], ["P", "2d", "1/3", "2/3", 0.2614], ["O", "2d", "1/3", "2/3", 0.0359], ["O", "6i", 0.1677, 0.8323, 0.3314]], "relaxed_in": "r²SCAN", "starting_structure": "a calculated one from the Alexandria database"}, "ground_state": {"method": "r²SCAN", "program": "dft", "energy_above_hull_meV_per_atom": 95, "magnetic_order": "ferromagnetic", "kind_of_order_is_decided_in_this_method": false}, "notes_on_the_results": {"notes": ["By Löwdin's projections, Al's p orbital along the axis of Vzz holds 0.44 electrons, and the two across it 0.40 each on average. These counts move charge from anions to cations, so they compare only between sites with like neighbours, and to about 0.03 electron. In our tests an imbalance of under 0.2 electron followed the gradient poorly.", "At Sr, P, O1 and O2, a coarser mesh of k-points may change the gradient by up to a quarter, or by 0.04 × 10²¹ V/m² where it is small.", "The remaining notes are on the crystal's structure and ground state.", "The magnetic order is undecided, since a rougher run with opposed spins, which are slight within the atomic spheres, ended near or below parallel spins and wasn't followed up.", "The ground state's Fermi level lies about 0.3 eV below a gap of about 6.4 eV, with 1 hole between them for every 12 atoms. The crystal's carriers and moments are those of holes in its anions' p bands. A functional without exact exchange spreads such holes too far, and so can a hybrid on the same symmetric structure. A real crystal would probably trap them, on single anions or in bonds between two, and not be a magnetic metal."]}, "run_times": {"this_property": ["r²SCAN single point with electric field gradients, 2 runs (12 atoms, spin-polarised): 16 s (800 k-points) and 29 s (1,690 k-points) on 16 vCPUs (AMD EPYC).", "r²SCAN single point (12 atoms, 800 k-points, spin-polarised): 19 s on 16 vCPUs (AMD EPYC).", "Together these used 17 vCPU-minutes."]}}